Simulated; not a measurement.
{"formula": "Sr2Ir3ZnSn4", "space_group": "P-4m2", "property": "Bader charges", "method": {"name": "r²SCAN, with Bader's analysis of the density", "program": "our DFT code", "known_error": "In our tests on over 100 crystals, our DFT code's and VASP's mean charges of an element differed by 0.01 e in the median, and by about 0.3 e at most, in perchlorates, where our DFT code's match a calculation with all the electrons."}, "notes": ["Sites are numbered by element in the order of the structure's list, and are given only where an element's atoms differ by 0.05 e or more.", "A Bader charge is not an oxidation state: in a salt it's usually smaller, and in an alloy it also counts how the atoms share the space.", "Our own script averages the atoms' charges, and gives any maximum of the density on a bond between two like atoms of a non-metal or metalloid to those atoms.", "Electrons between the atoms, as in an electride, count as an atom's unless the density has a maximum there.", "The values leave out spin–orbit coupling."], "structure": {"cell": {"a": 4.536, "c": 11.021}, "sites": [["Sr", "2g", 0, 0.5, 0.2494], ["Ir", "1a", 0, 0, 0], ["Ir", "2g", 0, 0.5, 0.6279], ["Zn", "1b", 0.5, 0.5, 0], ["Sn", "1c", 0.5, 0.5, 0.5], ["Sn", "1d", 0, 0, 0.5], ["Sn", "2g", 0, 0.5, 0.8676]], "relaxed_in": "r²SCAN", "starting_structure": "a calculated one from the Alexandria database"}, "values": {"mean_charges_e": {"Sr": 1.42, "Ir": -1.4, "Zn": 0.04, "Sn": 0.33}, "charges_of_unlike_sites_e": {"Ir1": -1.21, "Ir2": -1.49, "Sn1": 0.56, "Sn2": 0.55, "Sn3": 0.09}, "mean_basin_volumes_Å3": {"Sr": 18.9, "Ir": 27.9, "Zn": 17.5, "Sn": 22.0}}, "ground_state": {"method": "r²SCAN", "program": "our DFT code", "energy_above_hull_meV_per_atom": 78, "magnetic_order": "none"}, "run_times": {"this_property": ["Our DFT code, r²SCAN single point with Bader charges (10 atoms, 384 k-points): 42 s on 4 vCPUs (AMD EPYC)."]}}